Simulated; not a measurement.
{"material": "amorphous SiO₂/largely crystalline HfO₂ with an oxide layer of 75% Lu and 25% La", "family": "dipole layers between amorphous silica and largely crystalline hafnia", "design": {"dopant": "La", "codopant": "Lu", "share": 75}, "added_cations_1e14_per_cm2": {"La": 1.81, "Lu": 5.44}, "method": "Learned potentials made this structure. NEP89 quenched the two films, and PET-MAD relaxed them, and then, with every mass set to 25 u, melted the middle of the stack at 5000 K, held it at 3200 K for 4.5 ps, cooled it to 1400 K in 9 ps and then to 100 K, and relaxed it. r²SCAN at 500 eV (PAW, Γ point, dipole correction) then relaxed it for up to 12 steps, towards 0.12 eV/Å. Atoms tagged 0 stayed where the potentials put them, and those tagged 2 moved as one body. The undoped stacks' and crystalline oxides' values were calculated beforehand in the DFT code, with the same PAW files. A threshold shift is the vacuum step of a blank, which is the same stack with a layer of HfO₂, less this stack's.", "check_against_measurements": "This method missed its check: for six elements, differences between mean shifts were 0.32 V off, where 0.25 was allowed and predicting no change gives 0.44. That supports a large change's direction, and not its size. The other quantities are unchecked. No measured shift was compared for Lu.", "limits": "There is no silicon channel, gate metal or fixed charge, and the layer was put at the interface by hand. The potentials have no explicit long-range electrostatics. PET-MAD's energies favour large dipoles more than r²SCAN's do, so it probably exaggerates differences between layers. The slab's free faces can set its gap. The melt's height is fixed by an assumed volume for each oxide, which the added thickness mostly repeats.", "note": "This is one small glass. Its step scatters from glass to glass by 0.6 to 1.2 V, depending on the layer, so only the mean of many is a prediction. A state's shares are as the DFT code divides it among the atoms, and another division would give other shares.", "zero_of_the_shifts": "The blank only adds HfO₂ to HfO₂, which should shift nothing, yet its vacuum step lies 0.26 ± 0.05 V from that of the stack with no layer, for an unknown cause. So the zero of these shifts is unsure by about that much, and those from the blank were mostly more negative than the measured ones.", "threshold_shift_of_all_cells_V": {"mean": -0.294, "standard_error": 0.073, "cells": 128, "mean_from_the_stack_with_no_layer": -0.029}, "r2SCAN": {"vacuum_step_hafnia_less_silica_eV": -1.845, "slab_gap_eV": 3.911, "highest_filled_state_shares": {"Si": 0.0, "O": 0.84, "Hf": 0.01, "Lu": 0.14, "La": 0.0}, "lowest_empty_state_shares": {"Si": 0.0, "O": 0.38, "Hf": 0.61, "Lu": 0.0, "La": 0.0}, "threshold_shift_V": 0.004, "largest_force_left_eV_per_angstrom": 0.414, "dopants": {"La": {"effective_coordination_number": 3.91, "oxygen_bond_angstrom": 2.341, "share_of_its_oxygens_on_Si": 0.5, "share_of_its_oxygens_on_Hf": 0.62}, "Lu": {"effective_coordination_number": 5.33, "oxygen_bond_angstrom": 2.203, "share_of_its_oxygens_on_Si": 0.37, "share_of_its_oxygens_on_Hf": 0.67}}, "Si_O_Si_bridges": 42, "oxygens_on_one_Si": 12, "O_O_bonds": 0}, "structure_from_the_learned_potentials": {"cell_angstrom": [10.5, 10.5, 29.0], "elements": "Si O O O O Si Si O O O Si O Si O O Si Si O Si Si O O O O O O O Si O O Si O O O O O O O Si O Si Si O O Si O Si O O O O Si O O O O Si O O O Si O O Si O O Si O O Si Si Si O O O O Hf O O Hf Hf O O O O O Hf O O O O O Hf O O O Hf O O O O O O Hf O O Hf Hf Hf O O O O O Hf O O Hf Hf Hf O O Hf O O Hf O O O O Hf Hf O O Hf O Hf O Hf Hf O Hf Hf O Lu O Lu Lu O O La O O O O O Lu O O O O La Lu Lu", "tags": "11111010010010001101010101001101001111001001101010010010000111100101101111211121121112111212112221221111212212122111111222222121212211222212222211111111111111111111", "positions_angstrom": [[0.13, 4.648, 10.787], [2.892, 9.466, 13.502], [3.873, 0.009, 11.421], [7.39, 8.916, 16.511], [9.658, 5.954, 10.83], [1.683, 9.349, 5.88], [9.172, 6.896, 9.59], [3.358, 4.165, 8.476], [4.925, 0.256, 5.637], [8.493, 8.131, 10.381], [9.61, 0.079, 6.064], [5.833, 0.377, 8.104], [4.222, 3.194, 13.288], [0.012, 7.313, 8.756], [5.95, 8.423, 5.308], [5.747, 9.278, 8.374], [8.464, 2.827, 9.869], [2.717, 3.701, 13.455], [7.364, 8.308, 6.152], [6.315, 4.6, 11.492], [2.105, 6.207, 7.723], [1.668, 7.209, 13.364], [8.967, 1.576, 5.886], [7.541, 1.907, 13.313], [4.511, 8.769, 7.429], [5.457, 8.558, 9.835], [7.072, 8.589, 7.735], [4.584, 9.181, 5.835], [8.749, 1.667, 10.936], [5.456, 9.874, 13.778], [1.116, 0.447, 8.185], [5.011, 3.706, 11.953], [8.209, 4.13, 6.576], [3.106, 8.949, 5.157], [7.355, 7.638, 12.735], [3.671, 6.579, 9.668], [7.231, 3.757, 10.438], [1.794, 1.466, 11.94], [8.014, 2.541, 6.808], [8.266, 6.064, 8.477], [8.466, 8.576, 11.976], [0.682, 6.831, 7.352], [0.907, 7.991, 6.273], [9.972, 0.972, 13.258], [4.178, 10.466, 13.021], [1.533, 2.036, 8.17], [8.546, 1.039, 12.414], [8.243, 2.182, 8.38], [1.563, 5.052, 10.146], [2.145, 10.183, 7.192], [6.48, 2.259, 6.4], [2.624, 0.845, 10.725], [10.131, 0.107, 7.622], [10.202, 5.732, 6.696], [7.113, 5.005, 12.852], [7.892, 6.78, 5.983], [8.597, 5.654, 6.927], [3.987, 2.076, 7.21], [8.492, 9.428, 5.745], [4.1, 7.613, 12.016], [3.146, 7.791, 13.332], [5.872, 6.016, 10.812], [9.867, 3.642, 9.774], [5.31, 1.259, 6.841], [0.48, 10.253, 5.186], [3.448, 1.932, 9.838], [3.064, 2.584, 8.408], [1.58, 0.026, 9.72], [3.918, 7.312, 14.667], [2.675, 5.5, 9.043], [4.811, 7.237, 10.59], [7.41, 6.348, 13.72], [4.218, 1.536, 13.579], [3.81, 2.616, 20.193], [1.968, 9.343, 22.029], [8.852, 0.434, 18.07], [7.462, 9.447, 18.437], [3.871, 7.871, 19.903], [8.967, 9.343, 22.028], [3.728, 9.225, 18.327], [2.098, 6.709, 19.632], [3.719, 9.017, 23.842], [0.365, 3.678, 15.043], [3.722, 5.358, 20.196], [0.213, 0.547, 20.058], [1.964, 1.37, 21.828], [3.03, 1.401, 16.391], [8.532, 5.846, 17.855], [4.557, 2.103, 17.841], [5.468, 4.091, 22.028], [9.337, 3.263, 18.57], [8.968, 4.095, 22.031], [5.406, 6.605, 19.544], [4.842, 7.642, 17.566], [3.717, 1.324, 23.782], [0.217, 6.576, 23.793], [3.719, 10.456, 22.311], [9.872, 8.541, 12.729], [7.218, 6.575, 23.787], [1.969, 4.095, 22.026], [7.186, 3.427, 16.45], [7.316, 0.219, 20.207], [0.213, 5.936, 20.052], [5.396, 1.349, 19.652], [0.22, 3.765, 23.841], [3.631, 0.062, 20.079], [5.467, 7.871, 23.418], [0.217, 10.458, 22.312], [7.48, 4.132, 18.202], [7.216, 3.765, 23.843], [2.399, 5.543, 18.045], [0.217, 9.019, 23.841], [8.965, 1.371, 21.831], [1.626, 3.11, 18.878], [3.561, 3.868, 18.625], [5.392, 4.973, 18.176], [2.085, 0.501, 17.908], [8.868, 1.632, 19.665], [8.83, 6.685, 19.68], [8.967, 7.871, 23.419], [8.969, 6.622, 21.834], [3.719, 6.575, 23.79], [5.467, 2.619, 23.418], [5.465, 1.37, 21.832], [0.217, 1.325, 23.784], [2.067, 1.449, 19.796], [7.216, 9.016, 23.842], [9.329, 8.286, 18.514], [5.465, 6.618, 21.834], [7.029, 7.861, 19.627], [8.968, 2.62, 23.417], [1.967, 7.872, 23.422], [5.589, 10.199, 18.439], [7.237, 5.377, 20.139], [0.218, 5.21, 22.319], [5.469, 9.341, 22.026], [3.719, 5.209, 22.317], [7.218, 1.324, 23.789], [0.996, 2.498, 13.525], [7.218, 5.207, 22.316], [1.966, 6.622, 21.837], [1.968, 2.62, 23.414], [7.219, 10.458, 22.315], [3.718, 3.766, 23.842], [0.365, 5.641, 14.063], [10.435, 9.082, 15.864], [0.241, 9.754, 17.826], [9.124, 7.333, 16.286], [1.672, 1.129, 14.953], [4.043, 10.132, 16.333], [4.474, 5.42, 15.902], [1.798, 8.394, 18.529], [0.374, 6.127, 16.155], [8.892, 6.291, 14.368], [6.432, 6.571, 15.004], [6.982, 2.609, 19.483], [0.629, 9.648, 13.949], [7.907, 10.088, 12.1], [2.846, 3.479, 16.579], [0.235, 4.12, 12.317], [5.102, 3.619, 14.589], [6.508, 1.787, 15.187], [0.682, 4.279, 17.119], [5.503, 8.609, 15.511]]}, "structure_after_r2SCAN": {"cell_angstrom": [10.5, 10.5, 29.0], "elements": "Si O O O O Si Si O O O Si O Si O O Si Si O Si Si O O O O O O O Si O O Si O O O O O O O Si O Si Si O O Si O Si O O O O Si O O O O Si O O O Si O O Si O O Si O O Si Si Si O O O O Hf O O Hf Hf O O O O O Hf O O O O O Hf O O O Hf O O O O O O Hf O O Hf Hf Hf O O O O O Hf O O Hf Hf Hf O O Hf O O Hf O O O O Hf Hf O O Hf O Hf O Hf Hf O Hf Hf O Lu O Lu Lu O O La O O O O O Lu O O O O La Lu Lu", "tags": "11111010010010001101010101001101001111001001101010010010000111100101101111211121121112111212112221221111212212122111111222222121212211222212222211111111111111111111", "positions_angstrom": [[0.124, 4.681, 10.689], [3.021, 9.37, 13.259], [3.859, -0.236, 11.054], [7.747, 9.29, 16.031], [9.631, 5.967, 10.809], [1.683, 9.349, 5.88], [9.165, 6.919, 9.555], [3.358, 4.165, 8.476], [4.925, 0.256, 5.637], [8.557, 8.226, 10.261], [9.61, 0.079, 6.064], [5.833, 0.377, 8.104], [4.353, 2.955, 13.068], [0.012, 7.313, 8.756], [5.95, 8.423, 5.308], [5.747, 9.278, 8.374], [8.547, 2.847, 9.815], [2.87, 3.563, 13.202], [7.364, 8.308, 6.152], [6.452, 4.617, 11.398], [2.105, 6.207, 7.723], [1.943, 6.993, 13.01], [8.967, 1.576, 5.886], [7.449, 1.908, 13.262], [4.511, 8.769, 7.429], [5.53, 8.526, 9.807], [7.072, 8.589, 7.735], [4.584, 9.181, 5.835], [8.881, 1.769, 10.942], [5.6, 9.679, 13.262], [1.116, 0.447, 8.185], [5.187, 3.727, 11.924], [8.209, 4.13, 6.576], [3.106, 8.949, 5.157], [7.518, 7.69, 12.562], [3.725, 6.545, 9.644], [7.317, 3.756, 10.354], [1.741, 1.118, 11.981], [8.014, 2.541, 6.808], [8.266, 6.064, 8.477], [8.607, 8.666, 11.837], [0.682, 6.831, 7.352], [0.907, 7.991, 6.273], [9.947, 1.147, 13.299], [4.3, 10.282, 12.621], [1.533, 2.036, 8.17], [8.556, 1.14, 12.397], [8.243, 2.182, 8.38], [1.571, 5.106, 10.143], [2.145, 10.183, 7.192], [6.48, 2.259, 6.4], [2.578, 0.721, 10.657], [10.131, 0.107, 7.622], [10.202, 5.732, 6.696], [7.247, 5.042, 12.752], [7.892, 6.78, 5.983], [8.597, 5.654, 6.927], [3.987, 2.076, 7.21], [8.492, 9.428, 5.745], [4.365, 7.49, 11.979], [3.322, 7.713, 13.195], [6.017, 5.977, 10.643], [9.918, 3.695, 9.632], [5.31, 1.259, 6.841], [0.48, 10.253, 5.186], [3.329, 1.963, 9.896], [3.064, 2.584, 8.408], [1.503, -0.038, 9.682], [4.057, 7.383, 14.594], [2.675, 5.5, 9.043], [4.926, 7.175, 10.498], [7.609, 6.414, 13.537], [4.222, 1.342, 13.056], [4.236, 2.977, 19.786], [2.411, 9.738, 21.55], [9.218, 0.864, 17.511], [7.89, 9.808, 17.967], [4.26, 8.303, 19.484], [9.409, 9.738, 21.548], [4.152, 9.685, 17.896], [2.526, 7.136, 19.13], [4.161, 9.412, 23.362], [0.56, 3.813, 14.896], [4.146, 5.776, 19.742], [0.626, 0.915, 19.546], [2.406, 1.766, 21.348], [3.531, 1.81, 15.765], [8.928, 6.246, 17.442], [5.077, 2.582, 17.427], [5.91, 4.487, 21.548], [9.728, 3.653, 18.085], [9.411, 4.49, 21.552], [5.801, 7.05, 19.073], [5.315, 8.074, 17.245], [4.16, 1.719, 23.303], [0.659, 6.972, 23.313], [4.162, 10.851, 21.832], [10.046, 8.609, 12.536], [7.66, 6.97, 23.308], [2.411, 4.49, 21.547], [7.421, 3.865, 16.049], [7.788, 0.594, 19.726], [0.647, 6.341, 19.549], [5.841, 1.766, 19.198], [0.663, 4.16, 23.362], [4.114, 0.452, 19.635], [5.91, 8.266, 22.938], [0.659, 10.853, 21.833], [7.845, 4.567, 17.798], [7.659, 4.16, 23.364], [2.858, 5.939, 17.59], [0.659, 9.414, 23.362], [9.408, 1.766, 21.352], [1.993, 3.559, 18.674], [3.95, 4.239, 18.281], [5.784, 5.371, 17.767], [2.635, 0.908, 17.471], [9.3, 2.005, 19.175], [9.261, 7.112, 19.222], [9.409, 8.266, 22.939], [9.411, 7.018, 21.354], [4.161, 6.97, 23.31], [5.909, 3.015, 22.938], [5.908, 1.765, 21.352], [0.66, 1.72, 23.305], [2.489, 1.81, 19.322], [7.658, 9.412, 23.363], [9.776, 8.726, 18.066], [5.908, 7.013, 21.355], [7.464, 8.269, 19.193], [9.41, 3.015, 22.938], [2.409, 8.267, 22.942], [6.065, 10.681, 17.933], [7.673, 5.781, 19.681], [0.66, 5.605, 21.839], [5.911, 9.737, 21.546], [4.161, 5.604, 21.837], [7.661, 1.719, 23.309], [1.066, 2.574, 13.417], [7.661, 5.602, 21.836], [2.409, 7.018, 21.357], [2.41, 3.015, 22.934], [7.661, 10.853, 21.835], [4.16, 4.161, 23.362], [0.516, 5.706, 13.796], [10.819, 9.353, 15.441], [0.722, 10.216, 17.276], [9.544, 7.687, 15.888], [1.887, 1.282, 14.799], [4.555, 10.525, 15.886], [4.818, 5.404, 15.509], [2.235, 8.82, 18.022], [0.705, 6.388, 15.788], [9.077, 6.389, 14.177], [6.62, 6.687, 14.788], [7.441, 3.007, 19.056], [0.857, 9.918, 13.497], [8.049, 10.162, 12.017], [3.062, 3.743, 16.345], [0.263, 4.081, 12.182], [4.986, 3.046, 14.607], [7.057, 1.794, 15.428], [1.01, 4.611, 16.891], [5.806, 8.746, 15.143]]}, "run_times": ["melt and quench of 2 cells with the learned potential PET-MAD, 64 runs (164 atoms): 2,063 to 4,478 s each on 4 vCPUs (AMD EPYC, Intel Xeon).", "r²SCAN relaxation, 128 runs (164 atoms): 134 to 1,118 s each on 16 vCPUs (AMD EPYC, Intel Xeon).", "HSE06 single point, 4 runs (164 atoms): 460 to 933 s each on 16 vCPUs (AMD EPYC, Intel Xeon)."]}